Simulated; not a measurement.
{"formula": "HgCr2O7", "space_group": "P3_2", "property": "Bader charges", "method": {"name": "r²SCAN+rVV10, with Bader's analysis of the density", "program": "our DFT code", "known_error": "In our tests on over 100 crystals, our DFT code's and VASP's mean charges of an element differed by 0.01 e in the median, and by about 0.3 e at most, in perchlorates, where our DFT code's match a calculation with all the electrons."}, "notes": ["Sites are numbered by element in the order of the structure's list, and are given only where an element's atoms differ by 0.05 e or more.", "A Bader charge is not an oxidation state: in a salt it's usually smaller, and in an alloy it also counts how the atoms share the space.", "Our own script averages the atoms' charges, and gives any maximum of the density on a bond between two like atoms of a non-metal or metalloid to those atoms.", "The values leave out spin–orbit coupling.", "The remaining notes are on the crystal's structure and ground state.", "The gap in r²SCAN+rVV10 is typically 20 to 30% too narrow, by our tests."], "values": {"mean_charges_e": {"Hg": 1.27, "Cr": 2.2, "O": -0.81}, "charges_of_unlike_sites_e": {"O1": -0.96, "O2": -0.89, "O3": -0.89, "O4": -0.74, "O5": -0.74, "O6": -0.73, "O7": -0.72}, "mean_basin_volumes_Å3": {"Hg": 19.1, "Cr": 7.1, "O": 14.8}}, "structure": {"cell": {"a": 7.074, "c": 9.483}, "sites": [["Hg", "3a", 0.0299, 0.2453, 0], ["Cr", "3a", 0.0782, 0.4314, 0.6664], ["Cr", "3a", 0.4032, 0.0892, 0.6721], ["O", "3a", 0.0314, 0.3116, 0.4996], ["O", "3a", 0.0315, 0.2363, 0.7856], ["O", "3a", 0.034, 0.244, 0.2145], ["O", "3a", 0.2988, 0.6758, 0.009], ["O", "3a", 0.4541, 0.3885, 0.9777], ["O", "3a", 0.4655, 0.3935, 0.3605], ["O", "3a", 0.4809, 0.341, 0.676]], "relaxed_in": "r²SCAN+rVV10", "starting_structure": "a calculated one from the Materials Project"}, "ground_state": {"method": "r²SCAN+rVV10", "program": "our DFT code", "energy_above_hull_meV_per_atom": 13, "magnetic_order": "none"}, "run_times": {"this_property": ["Our DFT code, r²SCAN+rVV10 single point with Bader charges (30 atoms, 108 k-points): 28 s on 16 vCPUs (AMD EPYC)."]}}